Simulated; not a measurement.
{"formula": "La2MgGa7", "space_group": "P-4m2", "property": "Bader charges", "method": {"name": "r²SCAN, with Bader's analysis of the density", "program": "our DFT code", "known_error": "In our tests on over 100 crystals, our DFT code's and VASP's mean charges of an element differed by 0.01 e in the median, and by about 0.3 e at most, in perchlorates, where our DFT code's match a calculation with all the electrons."}, "notes": ["Sites are numbered by element in the order of the structure's list, and are given only where an element's atoms differ by 0.05 e or more.", "A Bader charge is not an oxidation state: in a salt it's usually smaller, and in an alloy it also counts how the atoms share the space.", "Our own script averages the atoms' charges, and gives any maximum of the density on a bond between two like atoms of a non-metal or metalloid to those atoms.", "Electrons between the atoms, as in an electride, count as an atom's unless the density has a maximum there."], "values": {"mean_charges_e": {"La": 1.42, "Mg": 1.49, "Ga": -0.62}, "charges_of_unlike_sites_e": {"Ga1": -0.5, "Ga2": -0.3, "Ga3": -0.3, "Ga4": -0.41, "Ga5": -1.2}, "mean_basin_volumes_Å3": {"La": 23.9, "Mg": 6.8, "Ga": 21.9}}, "structure": {"cell": {"a": 4.391, "c": 10.779}, "sites": [["La", "2g", 0, 0.5, 0.2591], ["Mg", "1a", 0, 0, 0], ["Ga", "1b", 0.5, 0.5, 0], ["Ga", "1c", 0.5, 0.5, 0.5], ["Ga", "1d", 0, 0, 0.5], ["Ga", "2g", 0, 0.5, 0.6281], ["Ga", "2g", 0, 0.5, 0.8582]], "relaxed_in": "r²SCAN", "starting_structure": "a calculated one from the Alexandria database"}, "ground_state": {"method": "r²SCAN", "program": "our DFT code", "energy_above_hull_meV_per_atom": 21, "magnetic_order": "none"}, "run_times": {"this_property": ["Our DFT code, r²SCAN single point with Bader charges (10 atoms, 432 k-points): 40 s on 4 vCPUs (AMD EPYC)."]}}